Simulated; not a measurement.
{"formula": "Sr2AlTaO6", "space_group": "Fm-3m", "property": "Seebeck coefficient against doping and temperature", "of": {"carriers": "electrons"}, "method": {"name": "Boltzmann equation at a constant relaxation time, on r²SCAN's bands with spin–orbit coupling", "program": "The DFT code and BoltzTraP2 26.3.1"}, "notes": ["BoltzTraP2 interpolated the bands from 66 k-points that symmetry leaves distinct, and misses further points near the edges by about 1 meV.", "Each mass is that of one parabolic band with as many electrons and the same conductivity or Seebeck coefficient.", "While one sign of carrier conducts, the coefficient depends on how the relaxation time changes with energy, and not on its length. The second set of values has scattering in proportion to the density of states, which in doped crystals missed measurements by more, nearly always falling short, and sometimes had the wrong sign.", "Doping only moves the Fermi level in the static crystal's bands, which is crude at 10²¹ per cm³. Phonon drag and polarons are left out, and whether the crystal can be so doped or so heated isn't calculated.", "The remaining notes are on the crystal's structure and ground state.", "In a wide-gap oxide of Ti, V, Nb, Ta, Mo or W, the gap in r²SCAN is typically 0 to 15% below the measured edge of absorption, by our tests.", "With spin–orbit coupling a gap in r²SCAN is usually too narrow, so it needn't be nearer the real one than the gap without."], "caution": "Some of these results are doubtful; see the notes after them.", "structure": {"cell": {"a": 7.787}, "sites": [["Sr", "8c", 0.25, 0.25, 0.25], ["Al", "4a", 0, 0, 0], ["Ta", "4b", 0.5, 0.5, 0.5], ["O", "24e", 0.2457, 0, 0]], "relaxed_in": "r²SCAN", "starting_structure": "a calculated one from the Materials Cloud three-dimensional crystals database, as copied in the data set Massive Atomic Diversity"}, "values": {"net_doping_per_cm3": [1e+18, 1e+19, 1e+20, 1e+21], "seebeck_coefficient_microvolt_per_K": {"300 K": [-560, -363, -180, -64], "600 K": [-666, -469, -276, -122], "900 K": [-734, -536, -341, -168]}, "seebeck_coefficient_with_scattering_by_density_of_states_microvolt_per_K": {"300 K": [-497, -302, -125, -24], "600 K": [-593, -396, -204, -55], "900 K": [-652, -454, -259, -90]}, "conductivity_over_relaxation_time_1e18_per_ohm_m_s": {"300 K": [0.027, 0.27, 2.6, 22], "600 K": [0.024, 0.24, 2.4, 21], "900 K": [0.021, 0.21, 2.1, 19]}, "fermi_level_above_the_conduction_band_bottom_eV": {"300 K": [-0.1, -0.04, 0.03, 0.18], "600 K": [-0.27, -0.15, -0.02, 0.16], "900 K": [-0.46, -0.28, -0.1, 0.12]}, "conductivity_mass_in_electron_masses": {"300 K": [1.0, 1.0, 1.1, 1.3], "600 K": [1.2, 1.2, 1.2, 1.4], "900 K": [1.3, 1.3, 1.3, 1.5]}, "seebeck_mass_in_electron_masses": {"300 K": [1.7, 1.7, 1.7, 2.2], "600 K": [1.9, 1.9, 2.0, 2.3], "900 K": [2.2, 2.2, 2.2, 2.4]}, "highest_power_factor_over_relaxation_time_1e10_W_per_m_K2_s": {"300 K": 9.1, "600 K": 31, "900 K": 53}, "doping_at_that_power_factor_per_cm3": {"300 K": 3e+20, "600 K": 1e+21, "900 K": 1e+21}, "seebeck_coefficient_at_that_power_factor_microvolt_per_K": {"300 K": -121, "600 K": -122, "900 K": -168}, "gap_of_these_bands_eV": 4.07}, "ground_state": {"method": "r²SCAN", "program": "dft", "energy_above_hull_meV_per_atom": 0, "magnetic_order": "none"}, "notes_on_the_results": {"notes": ["The bands have a gap of 4.07 eV, against a gap of 4.18 eV without spin–orbit coupling.", "Within 0.3 eV of their bottom, the conduction bands have minima at Γ (one valley, shared by 2 bands).", "The highest power factor is sought among the dopings of 10¹⁷ to 10²¹ per cm³ that give the coefficient the carriers' own sign, and leave the Fermi level within 0.5 eV of the gap. At 600 and 900 K it is still rising at one of those limits."], "on_the_method": {"known_error": "In our only tests with gaps over 1 eV in r²SCAN, on three oxides and TiCoSb, whose gaps reach 2.2 eV, it fell short of all 14 measured coefficients, typically by a third."}}, "run_times": {"this_property": ["r²SCAN+SOC single point with band energies, 2 runs (10 atoms, 4×4×4 k-mesh): 9 s (bands at 7 k-points) and 14 s (bands at 20 k-points) on 4 vCPUs (AMD EPYC).", "r²SCAN+SOC single point with band energies (10 atoms, 4×4×4 k-mesh, bands at 63 k-points): 9 s on 16 vCPUs (AMD EPYC).", "BoltzTraP2, band interpolation and Boltzmann transport (10 atoms, 10 bands, 66 irreducible k-points): 9 s on 4 vCPUs (Intel Xeon).", "BoltzTraP2, band interpolation and search for valleys (10 atoms, 10 bands, 66 irreducible k-points): 3 s on 4 vCPUs (Intel Xeon).", "Together these used 4.7 vCPU-minutes."]}}